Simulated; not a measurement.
{"material": "amorphous Be₀.₇Si₀.₃O₁.₃ on monolayer WS₂", "family": "amorphous insulators on monolayer channels", "design": {"channel": "WS2", "host": "Be", "guest": "Si", "share": 0.3, "nitrogen": 0}, "what": "one periodic stack of amorphous Be₀.₇Si₀.₃O₁.₃ and monolayer WS₂, with two interfaces", "formula": "Be45W12H8O87S24Si19", "method": "A stack is periodic, with one perfect trigonal prismatic sheet of 12 formula units between the two faces of a film of the insulator. The film was melted and quenched alone by the learned potential PET-MAD, with every mass set to 25 u, and four hydrogens on each face, which extra anions balance (two H₂O in an oxide). Restraints kept it within 21 Å, the anions apart, and each hydrogen on an anion near its face. That potential, with D3's dispersion, laid the sheet on the film and set the stack's height. Then r²SCAN+rVV10 relaxed its atoms for up to about eight steps at Γ, and r²SCAN at one other k-point lined up the sheet and the film's middle by the potentials at their atoms. The insulator's edges are medians over 6 cells of the glass alone, which PET-MAD quenched and r²SCAN relaxed. They are from PBE0 with 1/ε∞ of exact exchange, in one snapshot of PET-MAD's zero-point and 300 K vibrations. The sheet is cut from the 2H crystal, as r²SCAN+rVV10 relaxes that. Its edges are the free sheet's in HSE06, each moved as spin–orbit coupling moves r²SCAN's. The code is our DFT code, but for the crystal, the spin–orbit shifts and the glass's ε∞, which are VASP's.", "check_against_measurements": {"summary": "This method failed its check, against 20 barriers for holes by photoemission on MoS₂ and WS₂ of one or more layers. A change of insulator was 1.31 eV off (root mean square), where 0.5 was allowed and predicting no change gives 1.28. The values were 1.0 eV off, and the worst, one each of TiO₂ and ZnO, 2.5 eV. Three changes of channel on silica were 0.95 eV off, against 0.57. Six conduction edges by internal photoemission were from 0.4 eV too low to 1.4 eV too high. These figures are from before hydrogen was tethered to the anions in the melt. The channel's gap, which the barrier for electrons subtracts, is unchecked, as are the density, the permittivity and the bonds.", "properties": {}}, "caveats": ["The barriers rest on the dipoles of the film's faces, which the potential and the assumed amount of hydrogen set, and the standard errors leave that out. The potential feels no long-range field, and nothing keeps a film unpolarised. So a stack's barriers are for the film's middle, between faces whose own can differ by 2 eV. An insulator that is grown on a sheet may meet it quite differently, and its screening of the sheet's gap isn't included.", "A stack has a gap if r²SCAN gives it over 0.3 eV at its one k-point. The others are averaged in, and the mean is unsound if they are the majority.", "By our own rule, a cell is partly crystallised if its cations' strongest Bragg peak is over half a perfect crystal's. Glassy ones have 0.15 to 0.4 of it, and some lie between.", "The hybrid's gaps of these glasses can miss those of real films by about 2 eV either way. Silica's is 9.9 eV against a measured 8.9 (Afanas'ev and Stesmans, 2000).", "The quick quench leaves defects in some films, such as molecules of water, or silicon with under four anions."], "this_stack": {"electron_barrier_ev": 3.479, "hole_barrier_ev": 2.987, "r2scan_gap_at_one_k_point_ev": 2.461}, "mean_of_all_stacks": {"electron_barrier_ev": 2.734, "hole_barrier_ev": 3.732, "percent_with_a_gap": 100.0}, "partly_crystallised": false, "strongest_bragg_peak_of_the_cations": 0.154, "closest_pair_across_without_hydrogen": {"atoms": "S–O", "angstrom": 2.96}, "hydrogens_on_no_anion": 0, "oxygens_with_two_or_more_hydrogens": 0, "silicons_with_under_four_anions": 0, "quench_ps": 14.4, "structure_from_learned_potential": {"lattice_angstrom": [[10.97, 0.0, 0.0], [-5.485, 9.5, 0.0], [0.0, 0.0, 26.253]], "sites_fractional": [["W", 0.1605, 0.6746, 0.0664], ["S", 0.8293, 0.3422, 0.008], ["S", 0.8269, 0.3419, 0.1271], ["W", 0.3284, 0.0104, 0.0659], ["S", 0.9942, 0.675, 0.0073], ["S", 0.9961, 0.6758, 0.1265], ["W", 0.1613, 0.1751, 0.0679], ["S", 0.8289, 0.8432, 0.0076], ["S", 0.828, 0.8417, 0.1267], ["W", 0.3289, 0.5084, 0.0673], ["S", 0.9949, 0.1765, 0.0091], ["S", 0.9946, 0.1749, 0.1276], ["W", 0.495, 0.8412, 0.0657], ["S", 0.1609, 0.5067, 0.0081], ["S", 0.1635, 0.511, 0.1269], ["W", 0.4956, 0.3413, 0.0675], ["S", 0.1602, 0.0097, 0.0073], ["S", 0.1623, 0.0083, 0.1265], ["W", 0.6619, 0.6752, 0.0668], ["S", 0.3283, 0.3405, 0.0088], ["S", 0.3288, 0.3424, 0.1271], ["W", 0.8283, 0.0087, 0.0675], ["S", 0.4943, 0.6734, 0.0069], ["S", 0.4955, 0.6759, 0.1259], ["W", 0.6608, 0.1754, 0.0669], ["S", 0.3277, 0.8414, 0.0065], ["S", 0.3275, 0.8435, 0.1238], ["W", 0.8282, 0.5087, 0.0673], ["S", 0.4957, 0.1766, 0.0069], ["S", 0.4938, 0.1739, 0.1265], ["W", 0.9949, 0.8417, 0.0671], ["S", 0.6615, 0.5081, 0.0075], ["S", 0.6617, 0.5092, 0.1269], ["W", 0.9946, 0.3419, 0.0683], ["S", 0.663, 0.0092, 0.0073], ["S", 0.6594, 0.0072, 0.1261], ["O", 0.9725, 0.0088, 0.4673], ["Be", 0.9857, 0.9122, 0.429], ["Be", 0.78, 0.4208, 0.4648], ["O", 0.6405, 0.7566, 0.4133], ["Si", 0.4444, 0.9287, 0.3606], ["Be", 0.4828, 0.7875, 0.2667], ["O", 0.6197, 0.078, 0.5343], ["O", 0.3697, 0.3209, 0.317], ["O", 0.1945, 0.3185, 0.4701], ["O", 0.5666, 0.9476, 0.8477], ["O", 0.2577, 0.4676, 0.2754], ["O", 0.4714, 0.4483, 0.8557], ["Be", 0.4957, 0.7892, 0.8318], ["Si", 0.0206, 0.6319, 0.3067], ["Be", 0.8802, 0.2218, 0.7399], ["Si", 0.7786, 0.2049, 0.5373], ["O", 0.1809, 0.6851, 0.6056], ["O", 0.5763, 0.2733, 0.8666], ["Be", 0.187, 0.2426, 0.8923], ["Be", 0.3743, 0.5909, 0.777], ["O", 0.9706, 0.109, 0.6411], ["O", 0.1307, 0.6847, 0.5055], ["Be", 0.8983, 0.2836, 0.4471], ["O", 0.3682, 0.428, 0.6614], ["O", 0.9432, 0.7726, 0.7722], ["Si", 0.3091, 0.4279, 0.3263], ["O", 0.1619, 0.664, 0.2756], ["Be", 0.582, 0.6095, 0.8546], ["Be", 0.0607, 0.094, 0.6021], ["O", 0.9962, 0.7711, 0.6156], ["Si", 0.1432, 0.781, 0.6388], ["O", 0.8219, 0.2332, 0.6856], ["O", 0.9151, 0.731, 0.5161], ["Si", 0.9607, 0.1018, 0.8533], ["O", 0.3774, 0.7561, 0.223], ["O", 0.299, 0.9572, 0.2475], ["O", 0.2516, 0.4024, 0.9056], ["Be", 0.7872, 0.4451, 0.567], ["O", 0.0105, 0.9283, 0.6925], ["O", 0.9143, 0.891, 0.3787], ["Be", 0.1585, 0.5194, 0.2629], ["Be", 0.3294, 0.1303, 0.7488], ["O", 0.2228, 0.1987, 0.6097], ["O", 0.0404, 0.1284, 0.907], ["O", 0.3677, 0.1824, 0.6875], ["Si", 0.0154, 0.7053, 0.4784], ["Be", 0.3364, 0.2021, 0.5659], ["Be", 0.9342, 0.82, 0.3338], ["O", 0.3875, 0.2735, 0.4285], ["Be", 0.8601, 0.0514, 0.4624], ["O", 0.9987, 0.3948, 0.2592], ["Be", 0.1191, 0.3782, 0.8052], ["O", 0.5449, 0.7085, 0.6763], ["Be", 0.7386, 0.0751, 0.3513], ["O", 0.2703, 0.9448, 0.6364], ["Be", 0.6168, 0.895, 0.4292], ["Be", 0.7684, 0.9827, 0.7373], ["O", 0.8068, 0.4371, 0.6241], ["O", 0.588, 0.6215, 0.5078], ["O", 0.606, 0.867, 0.5888], ["O", 0.617, 0.512, 0.2889], ["O", 0.4498, 0.5779, 0.3441], ["O", 0.419, 0.2406, 0.7869], ["O", 0.5296, 0.2387, 0.2682], ["Be", 0.625, 0.7365, 0.4722], ["O", 0.6264, 0.8752, 0.4898], ["O", 0.0421, 0.4119, 0.4336], ["Be", 0.3555, 0.5109, 0.8632], ["O", 0.5902, 0.7398, 0.2658], ["Si", 0.4513, 0.2954, 0.8432], ["Be", 0.0678, 0.2181, 0.757], ["O", 0.0066, 0.9765, 0.5637], ["O", 0.0458, 0.7699, 0.3394], ["Si", 0.2795, 0.2597, 0.6669], ["O", 0.7282, 0.8311, 0.7586], ["O", 0.6014, 0.3352, 0.3637], ["O", 0.2627, 0.501, 0.8147], ["O", 0.9145, 0.5654, 0.4436], ["O", 0.4276, 0.8579, 0.3041], ["O", 0.4188, 0.3538, 0.5272], ["Be", 0.9196, 0.8264, 0.6499], ["O", 0.7442, 0.9491, 0.3258], ["O", 0.7719, 0.0252, 0.4131], ["O", 0.589, 0.0786, 0.3648], ["Be", 0.6605, 0.0963, 0.7013], ["O", 0.1647, 0.2124, 0.7117], ["O", 0.4839, 0.5576, 0.7485], ["O", 0.3385, 0.5758, 0.4316], ["Si", 0.5118, 0.5439, 0.6885], ["O", 0.7894, 0.3187, 0.423], ["O", 0.4743, 0.8311, 0.3991], ["O", 0.303, 0.1953, 0.8797], ["Be", 0.8266, 0.3176, 0.6388], ["Be", 0.464, 0.6748, 0.3958], ["O", 0.9174, 0.9469, 0.8323], ["O", 0.7821, 0.7982, 0.6292], ["Be", 0.6995, 0.0676, 0.8187], ["O", 0.9257, 0.0908, 0.7387], ["Si", 0.0758, 0.86, 0.734], ["O", 0.8152, 0.2344, 0.3364], ["Si", 0.5483, 0.9058, 0.538], ["Be", 0.8449, 0.1295, 0.6447], ["O", 0.7072, 0.0855, 0.7598], ["O", 0.2124, 0.9835, 0.76], ["Be", 0.6951, 0.2451, 0.3701], ["O", 0.1889, 0.3647, 0.3696], ["Be", 0.776, 0.8995, 0.3793], ["Si", 0.3071, 0.2676, 0.4791], ["O", 0.0789, 0.841, 0.437], ["O", 0.8002, 0.3612, 0.5226], ["O", 0.83, 0.7744, 0.2895], ["Be", 0.5669, 0.7345, 0.7446], ["Be", 0.7355, 0.8427, 0.2884], ["Si", 0.5839, 0.4796, 0.5172], ["O", 0.6728, 0.4884, 0.5678], ["O", 0.6365, 0.4237, 0.4671], ["O", 0.8333, 0.2172, 0.5954], ["O", 0.0233, 0.3405, 0.7598], ["O", 0.3858, 0.8287, 0.5363], ["O", 0.9882, 0.5043, 0.3476], ["O", 0.3071, 0.9338, 0.375], ["O", 0.2323, 0.1239, 0.513], ["O", 0.5367, 0.0849, 0.6732], ["Be", 0.2341, 0.7268, 0.5496], ["Be", 0.3036, 0.8235, 0.2604], ["Be", 0.011, 0.0741, 0.694], ["Be", 0.5419, 0.3443, 0.4181], ["O", 0.4493, 0.1842, 0.5938], ["O", 0.4845, 0.6715, 0.867], ["O", 0.103, 0.7513, 0.6997], ["O", 0.4567, 0.7533, 0.7753], ["O", 0.6365, 0.5187, 0.6738], ["O", 0.8331, 0.132, 0.8498], ["Si", 0.527, 0.3444, 0.3097], ["O", 0.7275, 0.6751, 0.8354], ["Be", 0.1565, 0.8515, 0.3851], ["Be", 0.9323, 0.3613, 0.3148], ["O", 0.8735, 0.1829, 0.4934], ["Si", 0.1993, 0.4292, 0.4271], ["O", 0.0995, 0.2238, 0.8192], ["Be", 0.5518, 0.6113, 0.2984], ["Be", 0.9506, 0.4739, 0.4065], ["Si", 0.6634, 0.8367, 0.6397], ["Be", 0.7769, 0.6179, 0.277], ["O", 0.7135, 0.977, 0.676], ["Be", 0.956, 0.8173, 0.5643], ["Si", 0.4143, 0.0924, 0.6446], ["Be", 0.6957, 0.4846, 0.6292], ["Si", 0.8292, 0.8029, 0.8004], ["Be", 0.0697, 0.0332, 0.5123], ["O", 0.8856, 0.5748, 0.2707], ["H", 0.4484, 0.1438, 0.2626], ["H", 0.2326, 0.9563, 0.2237], ["H", 0.4089, 0.7885, 0.1892], ["H", 0.9358, 0.4074, 0.237], ["H", 0.1934, 0.4246, 0.9264], ["H", 0.2559, 0.0963, 0.8716], ["H", 0.5909, 0.9596, 0.8833], ["H", 0.6134, 0.3134, 0.8995]]}, "structure_after_r2scan": {"lattice_angstrom": [[10.97, 0.0, 0.0], [-5.485, 9.5, 0.0], [0.0, 0.0, 26.253]], "sites_fractional": [["W", 0.1375, 0.6779, 0.0685], ["S", 0.8049, 0.3444, 0.0099], ["S", 0.8042, 0.3449, 0.1295], ["W", 0.3048, 0.0126, 0.0685], ["S", 0.9706, 0.6777, 0.009], ["S", 0.9722, 0.6785, 0.1288], ["W", 0.1371, 0.1775, 0.0698], ["S", 0.8054, 0.8458, 0.009], ["S", 0.8048, 0.8441, 0.1288], ["W", 0.305, 0.5108, 0.0692], ["S", 0.9709, 0.1787, 0.0102], ["S", 0.9706, 0.1774, 0.1298], ["W", 0.471, 0.844, 0.0684], ["S", 0.1374, 0.5098, 0.0095], ["S", 0.1392, 0.5128, 0.129], ["W", 0.4721, 0.3444, 0.0698], ["S", 0.1375, 0.0123, 0.0092], ["S", 0.1381, 0.0107, 0.129], ["W", 0.6388, 0.678, 0.0685], ["S", 0.3049, 0.3425, 0.0107], ["S", 0.305, 0.3447, 0.1295], ["W", 0.8047, 0.0114, 0.0694], ["S", 0.4711, 0.6769, 0.0088], ["S", 0.4729, 0.6771, 0.1279], ["W", 0.6377, 0.1777, 0.0694], ["S", 0.3045, 0.8451, 0.0085], ["S", 0.3031, 0.8459, 0.1271], ["W", 0.8049, 0.5117, 0.0693], ["S", 0.4726, 0.1793, 0.0092], ["S", 0.4708, 0.177, 0.1292], ["W", 0.9715, 0.8447, 0.0689], ["S", 0.638, 0.5104, 0.0092], ["S", 0.6389, 0.5124, 0.1292], ["W", 0.9711, 0.3443, 0.0699], ["S", 0.6386, 0.0118, 0.0093], ["S", 0.6369, 0.0101, 0.129], ["O", 0.9581, 0.9855, 0.4716], ["Be", 0.9788, 0.9069, 0.4286], ["Be", 0.7748, 0.4042, 0.4651], ["O", 0.6253, 0.7323, 0.4193], ["Si", 0.4369, 0.9153, 0.3636], ["Be", 0.4671, 0.7691, 0.2704], ["O", 0.6142, 0.0683, 0.5346], ["O", 0.3695, 0.3187, 0.3108], ["O", 0.1906, 0.3066, 0.4677], ["O", 0.5834, 0.9559, 0.8478], ["O", 0.269, 0.4847, 0.2764], ["O", 0.4853, 0.4578, 0.8547], ["Be", 0.5092, 0.798, 0.8312], ["Si", 0.0175, 0.6311, 0.3073], ["Be", 0.8937, 0.2278, 0.7387], ["Si", 0.7746, 0.1969, 0.5374], ["O", 0.202, 0.6935, 0.6038], ["O", 0.5955, 0.2869, 0.8617], ["Be", 0.2094, 0.2543, 0.8968], ["Be", 0.3839, 0.5991, 0.7756], ["O", 0.9786, 0.1081, 0.6396], ["O", 0.1429, 0.6945, 0.5041], ["Be", 0.8626, 0.2215, 0.4367], ["O", 0.3804, 0.4302, 0.6601], ["O", 0.9573, 0.7774, 0.772], ["Si", 0.3099, 0.4245, 0.3251], ["O", 0.1571, 0.6642, 0.2748], ["Be", 0.5969, 0.6191, 0.855], ["Be", 0.0687, 0.0891, 0.6016], ["O", 0.0048, 0.7633, 0.6168], ["Si", 0.1568, 0.7819, 0.6382], ["O", 0.8316, 0.2346, 0.685], ["O", 0.91, 0.7082, 0.5191], ["Si", 0.9809, 0.1114, 0.8528], ["O", 0.3773, 0.7595, 0.2235], ["O", 0.3065, 0.9621, 0.2518], ["O", 0.2678, 0.4154, 0.9055], ["Be", 0.784, 0.4382, 0.5666], ["O", 0.0233, 0.9297, 0.6915], ["O", 0.9381, 0.9228, 0.3745], ["Be", 0.1605, 0.5232, 0.2628], ["Be", 0.3391, 0.1356, 0.7476], ["O", 0.2307, 0.1976, 0.6085], ["O", 0.0603, 0.1406, 0.9068], ["O", 0.3795, 0.1861, 0.6863], ["Si", 0.0119, 0.6911, 0.4791], ["Be", 0.3415, 0.1985, 0.5648], ["Be", 0.9423, 0.8317, 0.3322], ["O", 0.3891, 0.27, 0.4275], ["Be", 0.835, 0.0188, 0.4732], ["O", 0.0036, 0.3932, 0.2589], ["Be", 0.133, 0.3842, 0.8033], ["O", 0.557, 0.7097, 0.6765], ["Be", 0.7114, 0.0843, 0.3286], ["O", 0.2792, 0.9478, 0.636], ["Be", 0.6321, 0.8812, 0.4253], ["Be", 0.7807, 0.9863, 0.7378], ["O", 0.8121, 0.4354, 0.6233], ["O", 0.5816, 0.6165, 0.5137], ["O", 0.6195, 0.87, 0.5897], ["O", 0.6202, 0.5161, 0.2899], ["O", 0.4496, 0.566, 0.3485], ["O", 0.4253, 0.2479, 0.7856], ["O", 0.5382, 0.2444, 0.2656], ["Be", 0.6322, 0.73, 0.4765], ["O", 0.6654, 0.8874, 0.4918], ["O", 0.0156, 0.3645, 0.4256], ["Be", 0.3696, 0.5205, 0.8617], ["O", 0.5881, 0.7413, 0.2729], ["Si", 0.4657, 0.3059, 0.8413], ["Be", 0.0804, 0.2222, 0.7557], ["O", 0.0162, 0.9654, 0.5654], ["O", 0.0437, 0.7707, 0.3392], ["Si", 0.2901, 0.2619, 0.6653], ["O", 0.7416, 0.8349, 0.7596], ["O", 0.5967, 0.3343, 0.3626], ["O", 0.2741, 0.5101, 0.8141], ["O", 0.9177, 0.5452, 0.446], ["O", 0.4124, 0.8377, 0.3082], ["O", 0.4166, 0.3461, 0.5259], ["Be", 0.931, 0.8244, 0.65], ["O", 0.7658, 0.9802, 0.3188], ["O", 0.7879, 0.0364, 0.4151], ["O", 0.577, 0.0702, 0.3573], ["Be", 0.6709, 0.0995, 0.7016], ["O", 0.1757, 0.2142, 0.7101], ["O", 0.492, 0.5602, 0.7487], ["O", 0.3075, 0.5628, 0.4271], ["Si", 0.5218, 0.5446, 0.689], ["O", 0.7701, 0.2958, 0.4214], ["O", 0.4846, 0.8307, 0.4014], ["O", 0.3226, 0.2069, 0.8806], ["Be", 0.8308, 0.3149, 0.6379], ["Be", 0.4545, 0.6606, 0.4007], ["O", 0.9363, 0.9549, 0.8324], ["O", 0.7931, 0.7965, 0.6297], ["Be", 0.7164, 0.0757, 0.8189], ["O", 0.938, 0.0938, 0.7377], ["Si", 0.0899, 0.863, 0.7334], ["O", 0.7925, 0.2432, 0.3265], ["Si", 0.5627, 0.9002, 0.5371], ["Be", 0.8525, 0.1286, 0.6442], ["O", 0.7204, 0.0902, 0.7599], ["O", 0.2263, 0.9872, 0.7591], ["Be", 0.6806, 0.2411, 0.3682], ["O", 0.1853, 0.3449, 0.3658], ["Be", 0.8342, 0.9768, 0.3702], ["Si", 0.305, 0.2591, 0.4777], ["O", 0.0586, 0.8226, 0.4362], ["O", 0.7907, 0.35, 0.5227], ["O", 0.8312, 0.7799, 0.2905], ["Be", 0.5802, 0.7381, 0.7451], ["Be", 0.7372, 0.8486, 0.2889], ["Si", 0.582, 0.4746, 0.5183], ["O", 0.6683, 0.479, 0.5691], ["O", 0.6385, 0.4261, 0.467], ["O", 0.8305, 0.2102, 0.5954], ["O", 0.0371, 0.3457, 0.7578], ["O", 0.403, 0.7998, 0.5292], ["O", 0.9863, 0.5018, 0.3474], ["O", 0.3006, 0.9178, 0.3814], ["O", 0.2316, 0.1148, 0.5112], ["O", 0.5467, 0.0866, 0.6728], ["Be", 0.2494, 0.7246, 0.5465], ["Be", 0.3004, 0.8216, 0.2625], ["Be", 0.0215, 0.0752, 0.6927], ["Be", 0.5435, 0.3478, 0.4179], ["O", 0.4568, 0.183, 0.5923], ["O", 0.499, 0.6807, 0.8663], ["O", 0.1188, 0.7539, 0.6997], ["O", 0.4714, 0.7612, 0.7747], ["O", 0.6468, 0.5183, 0.6758], ["O", 0.8511, 0.1391, 0.8497], ["Si", 0.5289, 0.3464, 0.3074], ["O", 0.7446, 0.6836, 0.8373], ["Be", 0.1479, 0.8409, 0.3871], ["Be", 0.9242, 0.3669, 0.311], ["O", 0.8646, 0.1677, 0.4952], ["Si", 0.1814, 0.406, 0.423], ["O", 0.1152, 0.2306, 0.8169], ["Be", 0.5571, 0.6129, 0.3046], ["Be", 0.9417, 0.4491, 0.4066], ["Si", 0.676, 0.8373, 0.6404], ["Be", 0.7783, 0.6225, 0.2777], ["O", 0.7242, 0.9771, 0.6766], ["Be", 0.96, 0.8042, 0.5653], ["Si", 0.4243, 0.0945, 0.6439], ["Be", 0.7011, 0.4827, 0.6299], ["Si", 0.8453, 0.8098, 0.8012], ["Be", 0.0686, 0.0201, 0.5126], ["O", 0.8827, 0.5746, 0.2715], ["H", 0.4574, 0.1483, 0.2614], ["H", 0.2348, 0.9659, 0.2323], ["H", 0.4229, 0.8104, 0.1932], ["H", 0.943, 0.3849, 0.231], ["H", 0.2002, 0.4359, 0.9206], ["H", 0.2729, 0.1074, 0.8728], ["H", 0.6062, 0.9663, 0.8835], ["H", 0.6549, 0.3491, 0.8879]]}, "definitions": "The barrier for holes is the channel's valence edge less the insulator's, and that for electrons is the insulator's conduction edge less the channel's. By our own rule, the glass's valence edge passes over one filled level for every 20 anions, which in oxides usually puts it 0.2 to 0.7 eV under the highest, and with nitrogen can put it further. Its conduction edge passes over up to as many empty levels that are spread over fewer than ten atoms.", "run_times": ["r²SCAN and HSE06 on the channel in our DFT code, 2 runs (3 to 12 atoms): 22 to 28 s each on 16 vCPUs (AMD EPYC, Intel Xeon).", "melt, quench and vibrations of the glass with PET-MAD, 6 runs (138 atoms): 3,272 to 3,628 s each on 4 vCPUs (AMD EPYC).", "r²SCAN relaxation of the glass in our DFT code, 6 runs (138 atoms): 117 to 315 s each on 16 vCPUs (AMD EPYC).", "levels of the glass in our DFT code, once with HSE06 and twice with dielectric-dependent PBE0, 6 runs (138 atoms): 166 to 280 s each on 16 vCPUs (AMD EPYC, Intel Xeon).", "melt and quench of the film with PET-MAD, 16 runs (159 atoms): 1,668 to 4,202 s each on 4 vCPUs (AMD EPYC, Intel Xeon).", "relaxation of the sheet on the film with PET-MAD and D3, 16 runs (195 atoms): 290 to 954 s each on 4 vCPUs (AMD EPYC, Intel Xeon).", "r²SCAN+rVV10 relaxation of the stack in our DFT code, 16 runs (195 atoms): 58 to 148 s each on 16 vCPUs (AMD EPYC, Intel Xeon)."]}